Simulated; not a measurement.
{"step": "CH3N* → CH3* + N*", "face": "ScSi(010)", "about": "Part of a network of reactions for the thermal atomic layer deposition of ScSi on itself. The slab was cut from the crystal at rev-vdW-DF2's lattice (a = 3.975, b = 9.870, c = 3.658 Å), and is 7.6 Å thick, with its lowest 50% of atoms held and Sc and Si outermost. In rev-vdW-DF2 it had the lowest surface energy of 26 endings of 9 low-index faces that aren't polar, each in its smallest cell, at chemical potentials midway between those of the film's equilibria with its two neighbouring solids. In rev-vdW-DF2's tests of this slab with Cl, CO and an adatom, a finer k-mesh than the energies' moved an energy of adsorption by up to 0.01 eV (0.6%), a wider cell (where the site was the same) by 0.007 eV (0.3%), and more held layers by 0.02 eV (1.1%), where the percentages are of those energies' mean size. Its low work function can bring the program's warning of density in the vacuum, but 7.5 Å more vacuum moved the energies of HN(CH₃)₂, CH₃ and Br by at most 0.001 eV (0.1% of their binding).", "method": "Plane-wave PAW DFT in our DFT code. rev-vdW-DF2 made the structures and vibrations, from starts that learned potentials proposed, and r²SCAN+rVV10, optB88-vdW and RPBE are single points on those structures. optB88-vdW is close kin to rev-vdW-DF2, so their agreement shows little, and RPBE has no dispersion, so it binds large fragments too weakly. A star marks what is adsorbed. Each fragment is alone in its cell on a clean face, where a film that grows is crowded and rough. Energies are electronic, with no zero-point energy unless they say so. The slab is Sc32Si32, with its lowest 32 atoms held, in a cell of 1.16 nm² by 25 Å, with a dipole correction. Its k-mesh is 2×2 shifted for structures and 3×3 for energies, which are extrapolated from a Gaussian smearing of 0.2 eV. Each energy had a search for lower electronic states. rev-vdW-DF2's also tested for a magnet, and the other methods have spin only where it found one. Wavenumbers are with the slab held still, so by the reduced mass the stretch of a bond to one of its atoms is too low, by up to about half where that atom is much the lighter. Reactants and products are each at their lowest found, and apart, from runs that aren't among those timed here. Atoms count as bonded within 1.22 times the sum of their covalent radii plus 0.1 Å, and hollows of different stacking aren't told apart.", "search": "The learned potential PET-MAD began 18 scans and 40 guesses with the bonds half made, and refined the lowest, which it also tried at 24 other places. Another learned potential climbed from 32 copies of the lowest tops. DFT tried 4 of the lowest paths, and a lower one may exist. Moves between sites and conformers are taken to be faster than the step. One calculator jumped between all these structures, which is the likely cause of any warning on its trajectory's energy.", "known_errors": ["Against 15 barriers of small molecules on Ru, Rh, Ir and NiAl, derived from measurements (three are those of functionals that match molecular beams, one of them RPBE), the mean absolute error was 0.41 eV (46% of the mean size) in rev-vdW-DF2, 0.50 (55%) in r²SCAN+rVV10, 0.35 (39%) in optB88-vdW and 0.16 (18%) in RPBE. On average rev-vdW-DF2 put the 7 from the gas 0.56 eV (77%) too low, the 5 splittings on the surface 0.29 eV (31%) too low and the 3 recombinations 0.28 eV (22%) too high. In rev-vdW-DF2, 29 differences between them of over 0.2 eV (0.87 on average) were 58% off, and 86% had the right sign. So rev-vdW-DF2 missed our pass mark (0.2 eV and 25%, with differences under 50% off and 85% right in sign). RPBE met it. Trends between faces are barely tested. No measured case had a halogen, a precursor or a large ligand, or was on Mo or a silicide.", "A random 162 steps were searched again on PET-MAD alone, about three times as hard and from another seed. In rev-vdW-DF2 its top was over 0.1 eV lower (about 14% of a typical barrier) in 24, and that much higher in 11. Only 10 of the lower ones were converged saddles that lead to the products, and those were at most 0.5 eV lower.", "As a test of the program alone, VASP made r²SCAN+rVV10 single points on the same structures for 1099 steps of smaller fragments without spin. Its barriers differed from our DFT code's by a mean 0.004 eV (0.6% of their mean size), and by at most 0.03."], "outcome": "The top is a saddle that was converged on DFT's forces, with a negative curvature along its mode. DFT relaxations from its two sides gave the structures before and after it. Those could stop at 0.05 eV/Å, so either may be a shelf and no true minimum.", "top_above_the_reactants_eV": {"rev-vdW-DF2": 1.49, "r²SCAN+rVV10": 1.63, "optB88-vdW": 1.47, "RPBE": 1.49, "range": "0.16 eV, 11% of their mean size (0.16 eV without RPBE)"}, "reaction_energy_eV": {"rev-vdW-DF2": -0.46, "r²SCAN+rVV10": -0.51, "optB88-vdW": -0.53, "RPBE": -0.52, "range": "0.07 eV, 14% of their mean size (0.07 eV without RPBE)", "signs": "agree"}, "rates": {"about": "By transition-state theory, at kT/h over the highest in free energy of the top and the two sides, with no tunnelling, diffusion or count of equivalent paths. Where two fragments meet, a constant is per site, and is to be multiplied by both coverages. The adsorbate's atoms vibrate harmonically on a rigid slab, with imaginary modes and those under 50 cm⁻¹ raised to that, which understates the entropy of what is loosely bound.", "°C": [200, 300, 400], "forward": {"rev-vdW-DF2_zero_point_change_to_the_top_eV": -0.11, "rev-vdW-DF2_prefactor_over_the_top_at_300_°C_per_s": "2.9e+13", "log10_rate_constant_per_s": {"rev-vdW-DF2": [-1.3, 1.4, 3.2], "r²SCAN+rVV10": [-2.8, 0.1, 2.2], "optB88-vdW": [-1.1, 1.5, 3.4], "RPBE": [-1.3, 1.4, 3.3], "range": [1.7, 1.4, 1.2], "range_without_RPBE": [1.7, 1.4, 1.2]}}, "backward": {"rev-vdW-DF2_zero_point_change_to_the_top_eV": -0.01, "rev-vdW-DF2_prefactor_over_the_top_at_300_°C_per_s": "1.0e+13", "log10_rate_constant_per_s": {"rev-vdW-DF2": [-7.7, -4.1, -1.5], "r²SCAN+rVV10": [-9.8, -5.8, -2.9], "optB88-vdW": [-8.2, -4.5, -1.9], "RPBE": [-8.4, -4.6, -2.0], "range": [2.1, 1.7, 1.4], "range_without_RPBE": [2.1, 1.7, 1.4]}}}, "in_rev-vdW-DF2": {"apart": {"CH3N*": "C to 1 Sc; H to 1 Sc; N to 2 Sc and 1 Si", "CH3*": "C to 2 Sc", "N*": "N to 2 Sc and 2 Si"}, "along_the_path": {"before": {"eV_against_the_top_on_the_structures_mesh": -1.36, "parting_C1–N5_Å": 1.46, "bonded": "C to 1 Sc; N to 2 Sc and 2 Si"}, "top": {"eV_against_the_top_on_the_structures_mesh": 0.0, "parting_C1–N5_Å": 2.08, "bonded": "C to 1 Sc; N to 2 Sc and 2 Si"}, "after": {"eV_against_the_top_on_the_structures_mesh": -1.55, "parting_C1–N5_Å": 4.02, "bonded": "C to 2 Sc; N to 2 Sc and 2 Si"}}, "at_the_top": {"bonds_to_the_slab_Å": {"C1–Sc(s)": [2.47], "N5–Si(s)": [1.98, 1.98], "N5–Sc(s)": [2.09, 2.14]}, "own_bonds_Å": {"C1–H2": 1.09, "C1–H3": 1.11, "C1–H4": 1.09}, "bader_charge_e": -1.81, "bader_charges_e": {"C1": -0.18, "H2": 0.02, "H3": -0.04, "H4": 0.02, "N5": -1.63}, "work_function_eV": {"clean": 2.93, "with_it": 3.08}, "d_band_centre_of_the_bonded_atoms_when_clean_eV": 1.38, "largest_move_of_a_slab_atom_Å": 0.15, "wavenumbers_cm-1": "545i 76 124 201 260 347 475 583 604 1005 1345 1386 2802 3051 3126", "structure_Å": "C1 0.00 0.00 2.41; H2 -0.95 -0.34 2.83; H3 0.78 -0.79 2.53; H4 0.35 0.96 2.81; N5 -0.79 0.73 0.63; Sc(s) 0.70 -0.64 0.13; Si(s) 0.38 2.02 -0.31; Si(s) -1.98 -0.54 -0.31; Sc(s) -2.32 2.14 0.09"}}, "run_times": ["a search for a fragment's poses with the learned potential PET-MAD (69 atoms): 176 s on 16 vCPUs (AMD EPYC).", "a search for a step's saddles with the learned potential PET-MAD (69 atoms): 1,015 s on 16 vCPUs (Intel Xeon).", "rev-vdW-DF2 search for a saddle and its ends in our DFT code, with the learned potential PET-MAD choosing the steps, 2 runs (69 atoms): 436 to 1,114 s each on 16 vCPUs (AMD EPYC).", "rev-vdW-DF2 relaxation of a slab in our DFT code (64 atoms): 66 s on 16 vCPUs (Intel Xeon).", "rev-vdW-DF2 single point on a slab in our DFT code, with a search for lower electronic states, 3 runs (64 to 69 atoms): 26 to 630 s each on 16 vCPUs (AMD EPYC, Intel Xeon).", "r²SCAN+rVV10 single point on a slab in our DFT code, with a search for lower electronic states, 2 runs (64 to 69 atoms): 99 to 209 s each on 16 vCPUs (AMD EPYC, Intel Xeon).", "optB88-vdW single point on a slab in our DFT code, with a search for lower electronic states, 2 runs (64 to 69 atoms): 34 to 207 s each on 16 vCPUs (AMD EPYC, Intel Xeon).", "RPBE single point on a slab in our DFT code, with a search for lower electronic states, 2 runs (64 to 69 atoms): 48 to 67 s each on 16 vCPUs (Intel Xeon).", "searches for saddles and their ends with a learned potential, and not DFT (69 atoms): 16 s on one shared H100.", "rev-vdW-DF2 force constants of an adsorbate by finite differences in our DFT code (69 atoms): 322 s on 16 vCPUs (AMD EPYC)."]}